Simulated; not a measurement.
{"formula": "C19H15N3OS", "space_group": "P2_1", "property": "Bader charges", "method": {"name": "r²SCAN+rVV10, with Bader's analysis of the density", "program": "our DFT code", "known_error": "In our tests on over 100 crystals, our DFT code's and VASP's mean charges of an element differed by 0.01 e in the median, and by about 0.3 e at most, in perchlorates, where our DFT code's match a calculation with all the electrons."}, "notes": ["Sites are numbered by element in the order of the structure's list, and are given only where an element's atoms differ by 0.05 e or more.", "A Bader charge is not an oxidation state: in a salt it's usually smaller, and in an alloy it also counts how the atoms share the space.", "Our own script averages the atoms' charges, and gives any maximum of the density on a bond between two like atoms of a non-metal or metalloid to those atoms.", "The remaining notes are on the crystal's structure and ground state.", "In a crystal of molecules, the gap in r²SCAN+rVV10 was typically 35 to 45% narrower than by G₀W₀ in our tests."], "values": {"mean_charges_e": {"C": 0.21, "H": 0.07, "O": -1.19, "N": -1.35, "S": 0.19}, "charges_of_unlike_sites_e": {"C1": -0.03, "C2": -0.05, "C3": 1.03, "C4": -0.04, "C5": -0.04, "C6": 0.36, "C7": 0.0, "C8": -0.04, "C9": -0.04, "C10": -0.04, "C11": 0.0, "C12": 1.68, "C13": 1.09, "C14": -0.03, "C15": 0.33, "C16": -0.04, "C17": -0.09, "C18": -0.05, "C19": -0.03, "H1": 0.1, "H2": 0.08, "H3": 0.07, "H4": 0.06, "H5": 0.06, "H6": 0.07, "H7": 0.06, "H8": 0.12, "H9": 0.06, "H10": 0.05, "H11": 0.08, "H12": 0.05, "H13": 0.08, "H14": 0.07, "H15": 0.09, "N1": -1.42, "N2": -1.31, "N3": -1.34}, "mean_basin_volumes_Å3": {"C": 10.5, "H": 6.3, "O": 17.2, "N": 15.9, "S": 26.5}}, "structure": {"cell": {"a": 9.704, "b": 8.157, "c": 10.859, "beta": 112.69}, "sites": [["C", "2a", 0.0101, 0, 0.3683], ["C", "2a", 0.0366, 0.0551, 0.2583], ["C", "2a", 0.0302, 0.7444, 0.9414], ["C", "2a", 0.0456, 0.6864, 0.8176], ["C", "2a", 0.0972, 0.5762, 0.5959], ["C", "2a", 0.1158, 0.2314, 0.0434], ["C", "2a", 0.1146, 0.225, 0.9188], ["C", "2a", 0.1542, 0.7612, 0.7814], ["C", "2a", 0.1791, 0.7077, 0.6705], ["C", "2a", 0.2037, 0.1659, 0.7422], ["C", "2a", 0.2357, 0.2237, 0.8723], ["C", "2a", 0.2381, 0.5982, 0.3149], ["C", "2a", 0.2828, 0.346, 0.2509], ["C", "2a", 0.3133, 0.1591, 0.6901], ["C", "2a", 0.356, 0.0892, 0.1933], ["C", "2a", 0.3806, 0.2811, 0.9468], ["C", "2a", 0.4381, 0.0905, 0.3441], ["C", "2a", 0.4577, 0.2107, 0.7673], ["C", "2a", 0.4906, 0.2721, 0.8953], ["H", "2a", 0.0035, 0.2173, 0.8413], ["H", "2a", 0.0726, 0.8958, 0.4242], ["H", "2a", 0.1158, -0.0103, 0.2285], ["H", "2a", 0.1185, 0.5328, 0.5106], ["H", "2a", 0.091, 0.1258, 0.6826], ["H", "2a", 0.2169, 0.8631, 0.8405], ["H", "2a", 0.2613, 0.7683, 0.6413], ["H", "2a", 0.2962, 0.9748, 0.1579], ["H", "2a", 0.2859, 0.1142, 0.5893], ["H", "2a", 0.4061, 0.3367, 0.0437], ["H", "2a", 0.3795, 0.0195, 0.3939], ["H", "2a", 0.4337, 0.108, 0.1437], ["H", "2a", 0.3967, 0.812, 0.0457], ["H", "2a", 0.4558, 0.7064, 0.2727], ["H", "2a", 0.4476, 0.5467, 0.6249], ["O", "2a", 0.1382, 0.8022, 0.0327], ["N", "2a", 0.2034, 0.4812, 0.2266], ["N", "2a", 0.2475, 0.224, 0.161], ["N", "2a", 0.2601, 0.7121, 0.3857], ["S", "2a", 0.4417, 0.3048, 0.3931]], "relaxed_in": "r²SCAN+rVV10", "starting_structure": "a measured one from the Crystallography Open Database"}, "ground_state": {"method": "r²SCAN+rVV10", "program": "our DFT code", "energy_above_hull_meV_per_atom": 248, "magnetic_order": "none"}, "notes_on_the_results": {"notes": ["The basins leave out 3% of the cell, where the density is under 0.001 electrons per bohr³.", "The remaining notes are on the crystal's structure and ground state.", "Its volume ends 5% smaller than in the measured structure from which it began. The calculation leaves out thermal and zero-point expansion."]}, "run_times": {"this_property": ["Our DFT code, r²SCAN+rVV10 single point with Bader charges (78 atoms, 60 k-points): 37 s on 16 vCPUs (AMD EPYC)."]}}